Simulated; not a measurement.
{"material": "amorphous SiO₂/largely crystalline HfO₂ with an oxide layer of 50% Gd and 50% Yb", "family": "dipole layers between amorphous silica and largely crystalline hafnia", "design": {"dopant": "Gd", "codopant": "Yb", "share": 50}, "added_cations_1e14_per_cm2": {"Gd": 3.63, "Yb": 3.63}, "method": "Learned potentials made this structure. NEP89 quenched the two films, and PET-MAD relaxed them, and then, with every mass set to 25 u, melted the middle of the stack at 5000 K, held it at 3200 K for 4.5 ps, cooled it to 1400 K in 9 ps and then to 100 K, and relaxed it. r²SCAN in VASP at 420 eV (PAW, Γ point, dipole correction) then relaxed it for up to 12 steps, towards 0.12 eV/Å. Atoms tagged 0 stayed where the potentials put them, and those tagged 2 moved as one body. A threshold shift is the vacuum step of a blank, which is the same stack with a layer of HfO₂, less this stack's. The learned potential is poor for open 4f shells, so it melted Y in place of Gd, and only the DFT relaxation tells the two apart. There Gd is trivalent, with its 4f electrons held in the core, so their levels are left out of the gap. The learned potential is poor for open 4f shells, so it melted Lu in place of Yb, and only the DFT relaxation tells the two apart. There Yb is trivalent, with its 4f electrons held in the core, so their levels are left out of the gap. Our DFT code has no PAW file of Eu, Gd or Yb with 4f in the core, so VASP calculated these cells. The undoped ones are our DFT code's.", "check_against_measurements": "This method missed its check: for six elements, differences between mean shifts were 0.32 V off, where 0.25 was allowed and predicting no change gives 0.44. That supports a large change's direction, and not its size. The other quantities are unchecked. Measured with Gd alone, in other stacks: about −0.35 V from a cap of unknown dose, though +0.11 V without the gate's silicon overlayer (Caraveo-Frescas et al., Applied Physics Letters, 2012). No measured shift was compared for Yb.", "limits": "There is no silicon channel, gate metal or fixed charge, and the layer was put at the interface by hand. The potentials have no explicit long-range electrostatics. PET-MAD's energies favour large dipoles more than r²SCAN's do, so it probably exaggerates differences between layers. The slab's free faces can set its gap. The melt's height is fixed by an assumed volume for each oxide, which the added thickness mostly repeats.", "note": "This is one small glass. Its step scatters from glass to glass by 0.6 to 1.2 V, depending on the layer, so only the mean of many is a prediction. A state's shares are of its weight inside VASP's PAW spheres, and another division would give other shares.", "zero_of_the_shifts": "The blank only adds HfO₂ to HfO₂, which should shift nothing, yet its vacuum step lies 0.26 ± 0.05 V from that of the stack with no layer, for an unknown cause. So the zero of these shifts is unsure by about that much, and those from the blank were mostly more negative than the measured ones.", "threshold_shift_of_all_cells_V": {"mean": -0.424, "standard_error": 0.083, "cells": 128, "mean_from_the_stack_with_no_layer": -0.159}, "r2SCAN": {"vacuum_step_hafnia_less_silica_eV": -2.628, "slab_gap_eV": 3.19, "highest_filled_state_shares": {"O": 0.95, "Si": 0.0, "Hf": 0.0, "Gd": 0.04, "Yb": 0.01}, "lowest_empty_state_shares": {"O": 0.14, "Si": 0.0, "Hf": 0.86, "Gd": 0.0, "Yb": 0.0}, "threshold_shift_V": 1.894, "largest_force_left_eV_per_angstrom": 0.141, "dopants": {"Gd": {"effective_coordination_number": 5.64, "oxygen_bond_angstrom": 2.287, "share_of_its_oxygens_on_Si": 0.55, "share_of_its_oxygens_on_Hf": 0.5}, "Yb": {"effective_coordination_number": 5.07, "oxygen_bond_angstrom": 2.201, "share_of_its_oxygens_on_Si": 0.75, "share_of_its_oxygens_on_Hf": 0.45}}, "Si_O_Si_bridges": 36, "oxygens_on_one_Si": 24, "O_O_bonds": 0}, "structure_from_the_learned_potentials": {"cell_angstrom": [10.5, 10.5, 29.0], "elements": "O O Si O O O O O O O Si O O O Si Si O O Si Si O O Si Si O O Si O Si Si O Si Si Si Si Si O Si Si O Si O Si O O O O O Si O O O O O O Si O O O O O O O Si O O Si O O O O O O Hf Hf Hf O O O Hf O O O O O Hf O O O Hf Hf Hf O O O Hf O O O O O Hf O O O O O O O Hf O O O O Hf O Hf O O Hf Hf O O O Hf O O O O O Hf O Hf Hf Hf Hf O Hf O O O Hf O Hf O Gd O Gd O Yb O Yb O O O Gd Yb Yb Gd O O O O O", "tags": "10100010110100101111011010000011100011111111101011110000100000100001011122112221211122111112122221211212212122121111121221112222222111121112222111111111111111111111", "positions_angstrom": [[8.845, 8.995, 9.981], [10.096, 2.97, 6.054], [10.05, 9.951, 10.549], [10.276, 7.886, 8.177], [8.275, 9.634, 7.534], [0.673, 5.413, 7.296], [0.286, 4.665, 11.424], [6.567, 9.819, 5.389], [1.173, 6.442, 9.766], [0.178, 9.156, 11.792], [7.968, 6.648, 6.403], [9.251, 5.372, 14.549], [10.433, 0.871, 7.599], [6.603, 4.826, 8.395], [4.865, 3.302, 11.995], [10.237, 1.318, 6.044], [8.576, 3.611, 12.904], [9.633, 3.151, 15.48], [5.723, 10.084, 16.53], [3.193, 5.47, 13.432], [8.426, 7.992, 5.547], [3.699, 2.449, 11.184], [8.508, 3.859, 14.508], [3.906, 7.888, 7.953], [4.184, 4.208, 13.168], [9.047, 0.356, 5.42], [1.273, 0.52, 8.43], [5.052, 3.951, 6.574], [8.095, 9.594, 5.921], [8.754, 8.41, 8.486], [7.341, 2.714, 10.028], [5.175, 8.909, 10.546], [3.136, 2.732, 9.703], [2.573, 0.771, 5.89], [4.541, 2.48, 7.024], [5.128, 10.182, 6.054], [7.449, 7.096, 13.092], [0.512, 9.476, 13.316], [6.712, 8.251, 12.248], [7.454, 9.6, 12.791], [6.833, 4.272, 9.924], [5.548, 10.424, 10.313], [2.355, 3.547, 15.479], [2.472, 4.221, 9.811], [1.744, 2.227, 14.86], [2.347, 10.496, 7.326], [4.986, 9.453, 17.905], [4.578, 6.407, 7.804], [1.642, 5.266, 10.76], [10.385, 0.403, 13.788], [5.5, 4.348, 10.879], [8.089, 5.072, 10.589], [7.896, 7.128, 7.972], [5.435, 1.147, 6.736], [3.135, 2.264, 6.228], [9.962, 4.317, 7.016], [5.024, 8.661, 12.276], [4.354, 2.448, 8.631], [2.32, 7.533, 7.714], [6.473, 6.124, 6.046], [8.878, 5.3, 6.293], [1.109, 0.936, 5.209], [4.078, 8.356, 9.511], [0.96, 6.769, 8.19], [9.624, 3.639, 8.463], [4.681, 8.892, 6.94], [5.628, 5.337, 7.197], [1.865, 1.799, 9.26], [3.78, 10.468, 5.13], [9.385, 0.884, 10.863], [2.062, 4.832, 14.498], [0.828, 9.982, 9.548], [5.68, 5.482, 21.859], [6.935, 1.98, 23.44], [8.648, 0.065, 18.114], [5.716, 1.94, 19.732], [8.403, 5.484, 22.046], [5.681, 1.981, 21.858], [5.643, 0.231, 23.815], [0.374, 5.388, 19.795], [5.641, 7.237, 23.815], [7.487, 8.8, 18.569], [3.81, 3.409, 16.203], [2.508, 5.857, 12.002], [0.388, 3.733, 23.807], [9.52, 7.232, 22.334], [1.655, 6.975, 19.595], [4.045, 5.328, 18.243], [9.679, 3.711, 20.26], [0.031, 1.346, 15.524], [5.872, 9.204, 19.752], [6.937, 8.979, 23.44], [7.143, 0.528, 19.618], [3.156, 1.983, 22.055], [5.684, 8.977, 21.857], [9.518, 3.732, 22.332], [0.389, 0.232, 23.808], [1.332, 0.25, 16.561], [8.405, 8.981, 22.047], [4.394, 3.613, 20.226], [4.418, 1.795, 18.156], [4.267, 7.235, 22.345], [6.111, 8.921, 15.488], [8.085, 7.23, 23.863], [2.83, 3.732, 23.867], [4.808, 7.349, 19.988], [5.642, 3.735, 23.816], [9.803, 5.386, 18.073], [8.082, 3.732, 23.859], [1.68, 8.981, 23.44], [1.659, 3.916, 19.632], [0.388, 7.232, 23.808], [1.367, 6.7, 16.693], [9.101, 7.231, 16.342], [5.549, 5.317, 19.56], [2.013, 1.658, 18.654], [0.294, 2.099, 19.61], [0.431, 5.476, 21.851], [9.65, 7.211, 20.177], [1.681, 5.48, 23.439], [6.937, 5.482, 23.44], [7.074, 6.126, 18.729], [9.174, 10.191, 16.094], [2.37, 9.377, 18.925], [9.518, 0.233, 22.334], [3.153, 8.985, 22.055], [2.829, 0.233, 23.87], [3.154, 5.484, 22.053], [0.428, 1.98, 21.853], [8.084, 0.231, 23.862], [4.269, 0.233, 22.346], [10.024, 0.198, 20.115], [0.013, 5.38, 16.215], [0.703, 8.806, 19.806], [3.064, 0.182, 17.526], [4.27, 3.735, 22.343], [9.733, 1.73, 17.944], [3.116, 3.445, 18.329], [6.333, 3.479, 18.551], [0.43, 8.978, 21.853], [8.401, 1.981, 22.046], [1.682, 1.982, 23.439], [2.828, 7.232, 23.868], [8.641, 7.172, 18.284], [3.013, 8.789, 16.389], [3.213, 7.376, 18.055], [5.872, 2.242, 12.615], [0.697, 8.672, 16.121], [10.073, 8.912, 18.182], [9.013, 5.663, 12.359], [7.093, 3.69, 15.221], [5.838, 2.656, 16.476], [6.544, 7.964, 10.634], [1.5, 3.956, 16.86], [3.841, 6.722, 14.152], [7.044, 0.968, 11.406], [8.187, 8.603, 14.77], [3.934, 8.748, 14.38], [9.506, 3.096, 10.422], [4.602, 0.204, 20.272], [4.525, 0.488, 15.894], [10.219, 8.287, 14.135], [2.028, 9.33, 13.801], [6.878, 0.668, 16.945]]}, "structure_after_r2SCAN": {"cell_angstrom": [10.5, 10.5, 29.0], "elements": "O O Si O O O O O O O Si O O O Si Si O O Si Si O O Si Si O O Si O Si Si O Si Si Si Si Si O Si Si O Si O Si O O O O O Si O O O O O O Si O O O O O O O Si O O Si O O O O O O Hf Hf Hf O O O Hf O O O O O Hf O O O Hf Hf Hf O O O Hf O O O O O Hf O O O O O O O Hf O O O O Hf O Hf O O Hf Hf O O O Hf O O O O O Hf O Hf Hf Hf Hf O Hf O O O Hf O Hf O Gd O Gd O Yb O Yb O O O Gd Yb Yb Gd O O O O O", "tags": "10100010110100101111011010000011100011111111101011110000100000100001011122112221211122111112122221211212212122121111121221112222222111121112222111111111111111111111", "positions_angstrom": [[8.83, 8.993, 9.982], [10.096, 2.97, 6.054], [10.124, 9.838, 10.532], [10.276, 7.886, 8.177], [8.275, 9.634, 7.534], [0.673, 5.413, 7.296], [0.294, 4.617, 11.402], [6.567, 9.819, 5.389], [1.207, 6.423, 9.772], [0.285, 8.901, 11.65], [7.968, 6.648, 6.403], [9.168, 4.902, 14.488], [10.433, 0.871, 7.599], [6.603, 4.826, 8.395], [4.895, 3.123, 11.942], [10.237, 1.318, 6.044], [8.693, 3.179, 12.739], [9.813, 2.738, 15.328], [5.754, 9.518, 16.443], [3.172, 5.165, 13.452], [8.426, 7.992, 5.547], [3.664, 2.343, 11.168], [8.605, 3.331, 14.344], [3.906, 7.888, 7.953], [4.25, 4.009, 13.144], [9.047, 0.356, 5.42], [1.273, 0.52, 8.43], [5.052, 3.951, 6.574], [8.095, 9.594, 5.921], [8.754, 8.41, 8.486], [7.39, 2.574, 9.934], [5.161, 8.808, 10.561], [3.131, 2.702, 9.693], [2.573, 0.771, 5.89], [4.541, 2.48, 7.024], [5.128, 10.182, 6.054], [7.39, 6.818, 13.012], [0.469, 8.992, 13.216], [6.699, 8.025, 12.202], [7.455, 9.333, 12.813], [6.866, 4.137, 9.872], [5.525, 10.331, 10.436], [2.386, 2.999, 15.348], [2.497, 4.197, 9.812], [1.752, 1.671, 14.766], [2.347, 10.496, 7.326], [5.02, 8.866, 17.795], [4.578, 6.407, 7.804], [1.653, 5.226, 10.753], [10.32, -0.158, 13.853], [5.53, 4.167, 10.835], [8.096, 4.918, 10.611], [7.896, 7.128, 7.972], [5.435, 1.147, 6.736], [3.135, 2.264, 6.228], [9.962, 4.317, 7.016], [5.004, 8.4, 12.268], [4.354, 2.448, 8.631], [2.32, 7.533, 7.714], [6.473, 6.124, 6.046], [8.878, 5.3, 6.293], [1.109, 0.936, 5.209], [4.05, 8.329, 9.517], [0.96, 6.769, 8.19], [9.624, 3.639, 8.463], [4.681, 8.892, 6.94], [5.628, 5.337, 7.197], [1.83, 1.802, 9.267], [3.78, 10.468, 5.13], [9.511, 0.751, 10.968], [2.05, 4.327, 14.412], [0.87, 9.933, 9.512], [5.735, 4.848, 21.684], [6.99, 1.346, 23.266], [8.693, -0.547, 18.038], [5.739, 1.317, 19.568], [8.458, 4.85, 21.871], [5.736, 1.346, 21.684], [5.698, -0.403, 23.64], [0.396, 4.775, 19.623], [5.696, 6.603, 23.64], [7.532, 8.202, 18.438], [3.849, 2.838, 16.054], [2.513, 5.7, 12.06], [0.443, 3.098, 23.632], [9.574, 6.598, 22.159], [1.666, 6.349, 19.401], [4.113, 4.689, 18.108], [9.726, 3.091, 20.1], [0.05, 0.845, 15.544], [5.911, 8.576, 19.602], [6.992, 8.345, 23.266], [7.173, -0.095, 19.51], [3.21, 1.349, 21.88], [5.738, 8.343, 21.682], [9.573, 3.098, 22.158], [0.444, -0.402, 23.633], [1.359, -0.284, 16.492], [8.46, 8.347, 21.872], [4.448, 2.987, 20.077], [4.446, 1.205, 18.0], [4.322, 6.601, 22.17], [6.144, 8.362, 15.405], [8.14, 6.596, 23.689], [2.885, 3.098, 23.692], [4.866, 6.717, 19.855], [5.697, 3.1, 23.641], [9.852, 4.82, 17.905], [8.137, 3.098, 23.684], [1.735, 8.347, 23.265], [1.687, 3.318, 19.467], [0.443, 6.598, 23.633], [1.404, 6.129, 16.536], [9.157, 6.726, 16.2], [5.613, 4.693, 19.396], [2.07, 1.064, 18.569], [0.347, 1.496, 19.461], [0.486, 4.842, 21.676], [9.679, 6.576, 20.026], [1.736, 4.846, 23.264], [6.992, 4.848, 23.265], [7.104, 5.536, 18.547], [9.182, 9.645, 16.056], [2.406, 8.773, 18.828], [9.573, -0.401, 22.16], [3.208, 8.351, 21.88], [2.884, -0.401, 23.695], [3.208, 4.85, 21.878], [0.483, 1.346, 21.678], [8.139, -0.403, 23.687], [4.324, -0.401, 22.171], [10.045, -0.405, 19.956], [0.047, 4.807, 16.05], [0.747, 8.163, 19.647], [3.082, -0.41, 17.45], [4.324, 3.1, 22.168], [9.803, 1.132, 17.781], [3.154, 2.855, 18.183], [6.375, 2.861, 18.415], [0.485, 8.343, 21.678], [8.456, 1.347, 21.871], [1.737, 1.348, 23.264], [2.882, 6.598, 23.693], [8.685, 6.577, 18.11], [3.018, 8.298, 16.295], [3.243, 6.746, 17.84], [5.878, 2.05, 12.573], [0.73, 8.12, 15.917], [10.109, 8.303, 18.06], [9.014, 5.447, 12.369], [7.242, 2.958, 15.087], [5.874, 2.067, 16.324], [6.536, 7.862, 10.578], [1.558, 3.396, 16.757], [3.768, 6.366, 14.297], [7.158, 0.831, 11.407], [8.192, 8.202, 14.68], [3.926, 8.408, 14.306], [9.6, 2.943, 10.398], [4.641, -0.415, 20.115], [4.552, -0.105, 15.763], [10.143, 7.702, 13.85], [1.946, 8.806, 13.806], [6.892, 0.105, 16.878]]}, "run_times": ["melt and quench of 2 cells with the learned potential PET-MAD, 64 runs (164 atoms): 2,868 to 4,470 s each on 4 vCPUs (AMD EPYC, Intel Xeon).", "r²SCAN relaxation in VASP, 128 runs (164 atoms): 917 to 5,126 s each on 16 vCPUs (AMD EPYC, Intel Xeon).", "HSE06 single point in VASP, 4 runs (164 atoms): 1,371 to 2,022 s each on 16 vCPUs (AMD EPYC, Intel Xeon)."]}